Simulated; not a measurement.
{"formula": "Sr6Co5O15", "space_group": "C2", "property": "lattice thermal conductivity", "of": {"temperature_K": 600}, "method": {"name": "the phonons' Boltzmann equation with three-phonon, four-phonon and isotope scattering but none by spins, and wave-like tunnelling between branches, on forces from r²SCAN+U", "program": "The DFT code, phono3py 4.13 and FourPhonon 1.3, with our own scripts for the force constants", "known_error": "In our test of r²SCAN near 300 K on 7 crystals with such strongly damped phonons, it was typically a factor of 1.4 from the measured value, and mostly too low. None of those was a metal or a magnet, or held hydrogen."}, "notes": ["Those differ slightly, which adds to the error of any difference between the runs, and can by itself fail a check.", "The crystal is taken as perfectly ordered, and any mixing of its elements on one kind of site, as in a solid solution, would usually lower the conductivity, and greatly if their masses differ widely.", "The conductivity is a mean over directions, for the perfect lattice as it is at 0 K, whether or not that survives to this temperature.", "The force constants were fitted to the forces in 142 randomly displaced supercells, with Born charges found by perturbation theory with PBEsol+U, on the crystal as relaxed in that, with a U of 3.32 eV on Co.", "The forces are those of the ferrimagnetic state that was calculated, at 0 K. Heat that the spins carry is left out, and so is their scattering of phonons. That scattering would lower the lattice's part, above all where the spins are disordered. In our test at 300 K, MnF₂, MnO and MnTe, and NiO and Fe₂O₃ with a U, came out at 0.7 to 1.4 times their measured conductivities, but Cr₂O₃ at 3.4 times.", "The strongest bonds set the cubic forces' share, which says little of a loosely held atom.", "The carriers' medians are weighted by the heat that each mode carries, and that of the free path needn't be the product of the other two. These medians follow whichever modes still carry the heat, so more scattering can raise them.", "The carriers' speed along a direction is only its part that way, and the figures that name no direction are of the mean.", "Branches are counted from the lowest at each wavevector.", "The phonons' mesh has 250 wavevectors, and a listed mode's share of the heat is that of all its equivalent wavevectors together. The modes nearest Γ also stand for the longer waves that the mesh misses, so their shares, and those of the lowest frequencies, depend on the mesh. The four-phonon rates are sampled at random, so the lifetime and share of a mode that is scattered mostly that way can be far off.", "Tunnelling between branches is in the conductivity, and is left out of the shares of the heat and of the medians.", "An element's sites are numbered in the order in which the structure lists them.", "The heat capacity and the diffusivity too are the vibrations' alone.", "Wavevectors q are in the reciprocal axes of the conventional cell.", "The remaining notes are on the crystal's structure and ground state.", "In our tests on oxides, the gap in r²SCAN with a U missed measured ones by 0.5 eV on average, and was about as often too wide as too narrow.", "r²SCAN+U can choose the wrong magnetic order, or give one to a crystal that really has none.", "With a U, an order of the d orbitals can distort a crystal far more than it really does."], "caution": "Some of these results are doubtful; see the notes after them.", "structure": {"cell": {"a": 9.965, "b": 9.523, "c": 6.892, "beta": 93.07}, "sites": [["Sr", "2a", 0, 0, 0], ["Sr", "2b", 0, 0.8281, 0.5], ["Sr", "4c", 0.1531, 0.2977, 0.8125], ["Sr", "4c", 0.1815, 0.4617, 0.3575], ["Co", "2a", 0, 0.6371, 0], ["Co", "4c", 0.0984, 0.1423, 0.4008], ["Co", "4c", 0.2036, 0.6414, 0.7998], ["O", "2b", 0, 0.2971, 0.5], ["O", "4c", 0.0408, 0.5372, 0.78], ["O", "4c", 0.077, 0.064, 0.6544], ["O", "4c", 0.0819, 0.7832, 0.8515], ["O", "4c", 0.1231, 0.2301, 0.1557], ["O", "4c", 0.1891, 0.6048, 0.059], ["O", "4c", 0.193, 0.99, 0.2865], ["O", "4c", 0.2218, 0.7085, 0.5404]], "relaxed_in": "r²SCAN+U (U = 2.3 eV on Co)", "starting_structure": "a calculated one from the Materials Project"}, "values": {"conductivity_W_per_m_K": 1.8, "conductivity_by_axis_W_per_m_K": {"a": 2.5, "b": 1.1, "c": 1.9}, "principal_conductivities_W_per_m_K": [1.1, 1.1, 3.1], "isotopically_pure_conductivity_W_per_m_K": 1.8, "conductivity_in_100_nm_grains_W_per_m_K": 1.7, "conductivity_by_axis_within_one_100_nm_grain_W_per_m_K": {"a": 2.4, "b": 1.1, "c": 1.8}, "frequency_below_which_heat_is_carried_in_100_nm_grains_cm-1": {"50%": 81, "90%": 357}, "percent_of_heat_by_the_lowest_three_branches_in_100_nm_grains": 39, "lattice_thermal_diffusivity_mm2_per_s": 0.58, "isochoric_heat_capacity_MJ_per_m3_K": 3.08, "heat_carriers": {"median_free_path_nm": 2.6, "median_speed_km_per_s": 3.0, "median_lifetime_ps": 1.4, "percent_of_heat_capacity_that_carries_half_the_heat": 1.7}, "heat_carriers_along_the_best_direction": {"median_speed_km_per_s": 2.7, "median_lifetime_ps": 0.4, "percent_of_heat_capacity_that_carries_half_the_heat": 2.0}, "heat_carriers_along_the_worst_direction": {"median_speed_km_per_s": 1.9, "median_lifetime_ps": 1.9, "percent_of_heat_capacity_that_carries_half_the_heat": 0.27}, "frequency_below_which_heat_is_carried_cm-1": {"50%": 78, "90%": 357}, "percent_of_heat_by_frequency_cm-1": {"0 to 50": 28, "50 to 100": 31, "100 to 150": 5, "150 to 200": 4, "200 to 250": 5, "250 to 300": 8, "300 to 350": 7, "350 to 400": 6, "400 to 450": 3, "over 450": 3}, "percent_of_heat_by_branch": {"1": 15, "2": 18, "3": 8, "4": 16, "5": 1, "6": 1, "7 to 78": 41}, "modes_that_carry_the_most_heat": [{"branch": 4, "at": "q = (0, 1/5, 0)", "equivalent_wavevectors": 2, "frequency_cm-1": 41, "speed_km_per_s": 5.7, "lifetime_ps": 6.2, "percent_of_heat": 3.4}, {"branch": 2, "at": "q = (0, 1/5, 0)", "equivalent_wavevectors": 2, "frequency_cm-1": 23, "speed_km_per_s": 3.3, "lifetime_ps": 16, "percent_of_heat": 2.8}, {"branch": 1, "at": "q = (1/5, 1/5, 0)", "equivalent_wavevectors": 4, "frequency_cm-1": 30, "speed_km_per_s": 3.1, "lifetime_ps": 7.8, "percent_of_heat": 2.2}, {"branch": 4, "at": "q = (1/5, 1/5, 0)", "equivalent_wavevectors": 4, "frequency_cm-1": 56, "speed_km_per_s": 5.2, "lifetime_ps": 2.6, "percent_of_heat": 2.1}, {"branch": 3, "at": "q = (1/5, 0, 0)", "equivalent_wavevectors": 2, "frequency_cm-1": 43, "speed_km_per_s": 6.0, "lifetime_ps": 3.7, "percent_of_heat": 2.1}, {"branch": 1, "at": "q = (0, 0, 1/5)", "equivalent_wavevectors": 2, "frequency_cm-1": 31, "speed_km_per_s": 3.1, "lifetime_ps": 7.3, "percent_of_heat": 1.8}, {"branch": 4, "at": "q = (0, 1/5, 1/5)", "equivalent_wavevectors": 4, "frequency_cm-1": 66, "speed_km_per_s": 4.7, "lifetime_ps": 2.1, "percent_of_heat": 1.7}, {"branch": 1, "at": "q = (1/5, 0, 0)", "equivalent_wavevectors": 2, "frequency_cm-1": 19, "speed_km_per_s": 2.9, "lifetime_ps": 13, "percent_of_heat": 1.7}], "heat_capacity_weighted_anharmonic_linewidth_percent_of_frequency": 6.2, "cubic_forces_at_classical_thermal_displacements_percent_of_harmonic": 22, "four_phonon_percent_of_heat_carrying_phonons_scattering": 20, "tunnelling_percent_of_conductivity": 46}, "ground_state": {"method": "r²SCAN+U", "program": "dft", "energy_above_hull_meV_per_atom": 0, "magnetic_order": "ferrimagnetic", "kind_of_order_is_decided_in_this_method": false}, "notes_on_the_results": {"notes": ["The direction of the lowest principal value lies 35° from the normal to a and b.", "The conductivity would be 19% higher without four-phonon scattering, and unchanged in the relaxation-time approximation.", "Our own correction for the longest sound waves, which phono3py's mesh samples poorly, gives 7% of the conductivity.", "The grains' walls are taken to scatter every phonon. The conductivity in grains includes 0.83 W/(m K) of tunnelling, which was calculated again with the walls' scattering added to the modes' widths. The values by axis within one grain include tunnelling.", "Tunnelling isn't calculated again for the mean values without four-phonon scattering and with one isotope of each element, but is held at 0.83 W/(m K).", "By the fitted force constants, the lowest optical mode at Γ is 36 cm⁻¹, with 45% of its kinetic energy on O (15% on O4 and 14% on O6), 45% on Sr (28% on Sr3 and 13% on Sr2) and 11% on Co; and the lowest mode of the waves that double the cell, at the zone-boundary point q = (1, 0, 0), is 47 cm⁻¹, with 44% of its kinetic energy on O (13% on O4 and 12% on O6), 31% on Co (13% on Co3 and 11% on Co2) and 25% on Sr (12% on Sr3). Under 40 cm⁻¹ the fit can be off by tens of cm⁻¹, and can hide a weak instability. A mode can be low because its atoms are heavy, so these shares needn't show which atom is held most loosely.", "At 600 K its phonons are strongly damped. Heat then also shifts their frequencies, which is left out, and can change the value by a third or more.", "A separate calculation of its harmonic spectrum, by frozen waves, found no imaginary mode at its own wavevectors.", "The remaining notes are on the crystal's structure and ground state.", "The crystal's relaxation began in space group R32 with 26 atoms in the primitive cell, and didn't keep that symmetry.", "The magnetic order is undecided, since the lowest states are too close to rank with confidence."]}, "run_times": {"this_property": ["Drawing of randomly displaced supercells: 7 s on 4 vCPUs (AMD EPYC).", "r²SCAN+U single point, with its SCF unconverged, 3 runs (130 atoms, spin-polarised): from 19 min (4 k-points) to 2.9 h (12 k-points) on 16 vCPUs (AMD EPYC), summing to 3.5 h.", "r²SCAN+U single point, 3 runs (130 atoms, spin-polarised): from 95 min (12 k-points) to 2.0 h (4 k-points) on 32 vCPUs, summing to 5.3 h.", "r²SCAN+U single point, 143 runs (spin-polarised): from 62 s (78 atoms, 6 k-points) to 19 min (130 atoms, 9 k-points) on 16 vCPUs, summing to 13 h.", "PBEsol+U single point, 2 runs (26 atoms, 32 k-points, spin-polarised): 36 to 48 s each on 4 vCPUs (AMD EPYC).", "PBEsol+U single point (26 atoms, 128 k-points, spin-polarised): 49 s on 16 vCPUs (AMD EPYC).", "PBEsol+U search for the lowest filling of the orbitals (26 atoms, 12 k-points, spin-polarised, light settings): 3.1 min on 4 vCPUs (AMD EPYC).", "PBEsol+U relaxation, 2 runs (26 atoms, spin-polarised): 48 s (128 k-points, 2 steps) and 65 s (54 k-points, 8 steps) on 16 vCPUs (AMD EPYC).", "PBEsol+U single point with band energies, 2 runs (26 atoms, 128 k-points, spin-polarised): 91 s (bands at 130 k-points) and 95 s (bands at 27 k-points) on 16 vCPUs.", "PBEsol+U DFPT permittivity and Born charges with their ground state (26 atoms, 128 k-points, 128-point k-mesh for the field's response in a reduced basis, spin-polarised): 11 min on 32 vCPUs (AMD EPYC).", "phono3py and FourPhonon, phonon Boltzmann transport with three-phonon scattering and randomly sampled four-phonon processes, after a fit of force constants to given forces (26 atoms, 250 three-phonon q-points): 21 min on 16 vCPUs (Intel Xeon).", "Together these used 448 vCPU-hours."]}}